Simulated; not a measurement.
{"formula": "CaO2", "space_group": "C2/c", "property": "point defect", "of": {"defect": "O vacancy"}, "method": {"name": "DD-RSH-CAM supercell at one k-point, with the atoms held where r²SCAN left them after a search in PBEsol, and corrected for its size", "program": "VASP 6.6.1, with our DFT code for the band gap and the permittivities, and pydefect 0.10.1 for the correction", "known_error": "Seven anion vacancies' levels were 0.2 eV from measured ones on average."}, "notes": ["Charges from +2 to −2 were calculated, in a supercell of 72 atoms whose images lie 10.6 Å apart. There, at one mean-value k-point, away from Γ, VASP relaxed eight defect structures with PBEsol, and then, with r²SCAN, the best at each charge that the defect held. A relaxation stops, often at its first step in the second functional, once it is predicted to gain under 4 meV more in the first or 8 meV in the second, and that gain is counted. One that runs out of steps may have up to 50 meV left. The size correction (after Kumagai and Oba) uses a static permittivity of 7.7 to 9.2 by axis.", "The remaining notes are on the crystal's structure and ground state.", "The gap in r²SCAN is typically 20 to 30% too narrow, by our tests."], "caution": "Some of these results are doubtful; see the notes after them.", "structure": {"cell": {"a": 6.768, "b": 3.636, "c": 6.995, "beta": 118.15}, "sites": [["Ca", "4e", 0, 0.1422, 0.25], ["O", "8f", 0.2434, 0.1434, 0.0879]], "relaxed_in": "r²SCAN", "starting_structure": "a calculated one from the Open Quantum Materials Database"}, "values": {"host_band_gap_eV": 7.58, "stable_charges": null, "transition_levels": [{"charges": "0/-1", "above_valence_band_eV": 3.94, "below_conduction_band_eV": 3.64}, {"charges": "-1/-2", "above_valence_band_eV": 4.04, "below_conduction_band_eV": 3.54}]}, "ground_state": {"method": "r²SCAN", "program": "our DFT code", "energy_above_hull_meV_per_atom": 0, "magnetic_order": "none"}, "notes_on_the_results": {"notes": ["VASP then ran DD-RSH-CAM on three of the defect's structures and on the perfect cell, with the atoms held. Those are the states that were stable in r²SCAN or might become so, and the hybrid hasn't tested any other charge. The valence-band top is the perfect cell's highest level, moved by r²SCAN's step from its k-point to the true top, and the gap of 7.6 eV is DD-RSH-CAM's by our DFT code. DD-RSH-CAM's share of exact exchange falls from 100% at short range to 31% at long range, which is the inverse of the crystal's electronic permittivity, and is half way between at 0.3 Å.", "The study in r²SCAN has these doubts. A separate search, for the crystal's doping limits, found this defect lower, with a formation energy at the valence-band top of 8.40 eV at a charge of −3, 11.37 eV at −4 and 14.51 eV at −5. So which charges are stable isn't settled, nor is any level or energy that this undercuts. The hybrid ran only on its structures, so a level beside a charge of −3, −4 and −5 isn't settled here either.", "As the Fermi level rises through the gap, the defect's charge seems to go from 0 to −1, then −2. (0/−1) lies 3.94 eV above the valence-band top and 3.64 eV below the conduction-band bottom. (−1/−2) lies 4.04 eV above the valence-band top and 3.54 eV below the conduction-band bottom. No positive state was found to be stable in the gap.", "Counting from the valence-band top, the study from r²SCAN's energies, in HSE06's gap of 5.2 eV, has (0/−1) at 2.25 eV; (−1/−2) at 2.50 eV. That puts (0/−1) 2.92 eV and (−1/−2) 2.67 eV below HSE06's conduction-band bottom.", "At a charge of 0, its nearest O (at first 1.49 Å away) moves about 0.35 Å inwards. At a charge of −1, with one unpaired electron and 94% of the atoms' spin on two O, its nearest O (at first 1.49 Å away) moves about 0.25 Å inwards. At a charge of −2, its nearest O (at first 1.49 Å away) moves about 0.05 Å inwards.", "At a charge of −2, DD-RSH-CAM leaves a force of 1.3 eV/Å, net of any in the perfect cell, on an atom, so that state might gain up to some tenths of an eV by relaxing.", "The charge −1 is stable by only 0.05 eV, which is within this method's error, so it may not be stable at all. In our tests on nine oxides of Zn, Cd or main-group metals, DD-RSH-CAM's gap was always wider than the measured one, by 0.7 eV on average. So this gap may be too wide, and levels may lie nearer one edge or both than is given.", "Another form of this crystal is 4 meV per atom lower, so this one may be unstable to a distortion that this supercell can't hold."]}, "run_times": {"this_property": ["Our DFT code, r²SCAN DFPT permittivity and Born charges with their ground state (6 atoms, 128 k-points, further k-points of its own for the field's response): 8 s on 16 vCPUs (AMD EPYC).", "Our DFT code, RPA@r²SCAN dielectric matrix at one q-point with its ground state (6 atoms, 9 k-points, 681 empty bands, 150 eV screening cutoff): 7 s on 4 vCPUs (AMD EPYC).", "Our DFT code, DD-RSH-CAM single point (6 atoms, 64 k-points): 13 s on 16 vCPUs (AMD EPYC).", "Our DFT code, DD-RSH-CAM's screened stand-in single point with band energies (6 atoms, 64 k-points, bands at 2 k-points): 11 s on 16 vCPUs (Intel Xeon).", "Our DFT code, r²SCAN single point (6 atoms, 128 k-points): 6 s on 4 vCPUs (AMD EPYC).", "Our DFT code, HSE06 single point with band energies (6 atoms, 64 k-points, bands at 2 k-points): 16 s on 16 vCPUs (AMD EPYC).", "Our DFT code, r²SCAN single point with band energies (6 atoms, 256 k-points, bands at 4 k-points): 6 s on 4 vCPUs (AMD EPYC).", "Our DFT code, r²SCAN DFPT Γ-point phonons, permittivity and Born charges with their ground state (6 atoms, 128 k-points, further k-points of its own for the field's response): 12 s on 16 vCPUs (AMD EPYC).", "pydefect, finite-size charge corrections, 11 runs: 2 to 3 s each on 4 vCPUs, summing to 23 s.", "Its runs, timed or not, include those on the perfect crystal, and the semilocal search for the defect's structures."]}}